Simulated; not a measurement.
{"formula": "TiCl4", "space_group": "P2_1/c", "property": "refractive index and optical absorption", "method": {"name": "r²SCAN+rVV10 by independent particles, moved to HSE06's gap, without excitons, local fields, phonons or spin–orbit coupling", "program": "dft", "known_error": "In our tests on three crystals of molecules or rare-gas atoms the refractive index was 6 to 9% too high, partly because their relaxed cells are denser than the measured ones."}, "notes": ["The onsets rest on HSE06's gap, which is too narrow in such crystals, and leave out excitons, which lower a real edge and so take back much of that error, or reverse it. In our two tests, that gap lay 0.3 and 0.4 eV above the measured edge of absorption.", "Coordinates of k are in the reciprocal axes of the conventional cell.", "The remaining notes are on the crystal's structure and ground state.", "A real form can lie above another if it is made at high pressure or temperature. DFT can also misrank two forms, as r²SCAN puts rutile above anatase, and hcp Co above bcc.", "In a crystal of molecules, the gap in r²SCAN+rVV10 was typically 35 to 45% narrower than by G₀W₀ in our tests."], "caution": "The crystal's structure or ground state is in some doubt; see the notes after the results.", "structure": {"cell": {"a": 9.558, "b": 6.406, "c": 9.577, "beta": 102.05}, "sites": [["Ti", "4e", 0.25, 0.0786, 0.3698], ["Cl", "4e", 0.0676, 0.0767, 0.1911], ["Cl", "4e", 0.1916, 0.581, 0.0495], ["Cl", "4e", 0.311, 0.1009, 0.9274], ["Cl", "4e", 0.427, 0.5832, 0.8065]], "relaxed_in": "r²SCAN+rVV10", "starting_structure": "a measured one from the Crystallography Open Database"}, "values": {"refractive_index_at_long_wavelengths": 1.85, "electronic_permittivity": 3.42, "refractive_index_at_589_nm": 1.91, "birefringence_at_long_wavelengths": 0.002, "birefringence_at_589_nm": 0.002, "abbe_number": 20, "onset_of_direct_absorption_at_1_per_μm_eV": 4.66, "onset_above_band_gap_eV": 0.03, "onset_of_direct_absorption_at_10_per_μm_eV": 4.71, "direct_absorption_at_589_nm_per_μm": 0, "efficiency_of_an_ideal_solar_cell_0.5_μm_thick_by_direct_absorption_percent": 0.0}, "ground_state": {"method": "r²SCAN+rVV10", "program": "dft", "energy_above_hull_meV_per_atom": 12, "magnetic_order": "none"}, "notes_on_the_results": {"notes": ["Every transition is moved up by 1.01 eV, which makes the least direct gap 4.66 eV, as in HSE06. The band gap in HSE06 is 4.63 eV, and without phonons nothing is absorbed between the two.", "The transition across r²SCAN+rVV10's least direct gap, at a point near k = (0, 0.43, 0), is weak: its Kane energy 2|p|²/m is 0.05 eV, as a mean over polarisations. Several states lie at each end, and the Kane energy is summed over those at one end. The first transition at that point whose mean Kane energy is 1 eV or more lies 0.29 eV higher. But absorption is strong just above that gap, so the transition across the least direct gap doesn't describe the edge.", "The polarisations' onsets lie close together: their spread, from where one reaches 1 per μm to where all do, is 0.01 eV.", "Up to 12 eV, the mean ε₂, smoothed by 0.1 eV, has peaks of 6.1 at 4.9 eV, 5.9 at 5.7 eV and 5.9 at 7.9 eV.", "The remaining notes are on the crystal's structure and ground state.", "The crystal lies 12 meV per atom above another structure of this formula, one built by analogy with a form of TiI₄, in space group C2/c."]}, "run_times": {"this_property": ["HSE06 single point with band energies (20 atoms, 12 k-points, bands at 11 k-points): 36 s on 16 vCPUs (AMD EPYC).", "r²SCAN+rVV10 single point with independent-particle optics (20 atoms, 32 k-points, 16-point k-mesh for the optics, 202 bands, k·p interpolation between the k-points): 22 s on 16 vCPUs (AMD EPYC).", "r²SCAN+rVV10 single point with independent-particle optics (20 atoms, 32 k-points, 1 k-point for the optics, 70 empty bands): 23 s on 16 vCPUs (AMD EPYC).", "Together these used 22 vCPU-minutes."]}}